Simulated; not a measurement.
{"formula": "BaNi6P2", "space_group": "P4/mmm", "property": "magnetocrystalline anisotropy and orbital moments", "method": {"name": "r²SCAN with spin–orbit coupling, in the projected form, by second variation, summed by tetrahedra, without the spins' canting", "program": "dft", "known_error": "On 20 ferromagnetic metals in our tests, given their measured structures and orders, it had the measured easy direction for 16 and the anisotropy constant within a factor of two for 10, but another order can reverse its sign. r²SCAN has no unique form for spins that can tilt. On 60 random magnets with small cells, in the DFT code but with smearing, older PAW data and coarser k-meshes, the spin–orbit part in its multicollinear form, which we trust less, differed from the projected form's by a median of 21%, and had the other sign for 6."}, "notes": ["The anisotropy is for 0 K, and includes the dipolar energy. We haven't tested the orbital moments against measurements.", "An element's sites are numbered as they come in the structure.", "The remaining notes are on the crystal's structure and ground state.", "r²SCAN can give a metal moments that are too large, or that the real one lacks, and can choose the wrong order."], "caution": "The crystal's structure or ground state is in some doubt; see the notes after the results.", "structure": {"cell": {"a": 3.867, "c": 8.927}, "sites": [["Ba", "1a", 0, 0, 0], ["Ni", "1b", 0, 0, 0.5], ["Ni", "1d", 0.5, 0.5, 0.5], ["Ni", "4i", 0, 0.5, 0.3336], ["P", "2h", 0.5, 0.5, 0.2201]], "relaxed_in": "r²SCAN", "starting_structure": "a calculated one from the Alexandria database"}, "values": {"anisotropy_constant_MJ_per_m3": -0.3, "anisotropy_energy_meV_per_magnetic_atom": -0.25, "easy_plane_at_right_angles_to": "c", "direction_is_clear_of_the_k_point_error": true, "spin_magnetisation_T": 0.17, "orbital_moments_μB": {"spins along c": {"Ni1": 0.081, "Ni2": -0.004, "Ni3": 0.021}, "spins along a": {"Ni1": 0.099, "Ni2": 0.002, "Ni3": 0.014}}}, "ground_state": {"method": "r²SCAN", "program": "dft", "energy_above_hull_meV_per_atom": 91, "magnetic_order": "ferromagnetic", "kind_of_order_is_decided_in_this_method": false}, "notes_on_the_results": {"notes": ["Spin–orbit coupling is added to the collinear state by second variation. In r²SCAN the spin moments within atomic spheres are Ni1 0.87, Ni2 0.04, Ni3 0.28 μB.", "The spins lie in the plane at right angles to c. Along c they cost 0.247 meV per magnetic atom more, so K = −0.297 MJ/m³, to within about 0.039 from the k-points and how they are summed.", "In meV per magnetic atom, the energy along a less that along c is made of −0.177 from spin–orbit coupling in second variation with smearing, −0.064 from removing the smearing and −0.006 from the dipolar fields between the atoms (without a sample's shape). Half the change in each element's spin–orbit energy is Ba −0.028, Ni −0.156, P −0.004. That splits what two elements cause together equally between them, and would add up to the first part if second order were exact.", "Orbital moments are means over a site's atoms, projected on orthogonalised (Löwdin) atomic orbitals, in second variation, and positive where parallel to the atom's spin.", "The anisotropy field 2|K|/M would be 4.3 T, but no field, magnetic hardness or energy product is given as a value where μ₀M is under 0.2 T.", "The dipolar part is summed over the spin density of the run without spin–orbit coupling. It leaves out each atom's field on itself, taking an atom to be all the points that lie nearest to it.", "In its projected form, r²SCAN sees the spin density only along the direction that is being tested, so a tilt of the spins away from that direction has no exchange field. Symmetry lets the spins cant when they lie along some of these directions. The projected form leaves out the energy of that canting, which can exceed the whole anisotropy, and reverse its sign.", "By the DFT code's own check, the state without spin–orbit coupling may be unstable. No lower one was sought, and it could have another anisotropy.", "The finest k-mesh has 3,456 points. The directions' energies are summed on it by tetrahedra, which have no smearing but converge more slowly with the k-mesh. The density, the spin and orbital moments and the elements' shares have a Gaussian smearing of 0.1 eV. The PAW data and the cutoff, of 528 eV, are the defaults of the DFT code.", "The remaining notes are on the crystal's structure and ground state.", "The magnetic order is undecided, since the lowest states are too close to rank with confidence."]}, "run_times": {"this_property": ["r²SCAN single point (9 atoms, 432 k-points, spin-polarised): 33 s on 4 vCPUs (Intel Xeon).", "NumPy and SciPy, dipolar sum over the spin density: 4 s on 4 vCPUs (Intel Xeon).", "r²SCAN single point with force-theorem magnetic anisotropy, continued from the converged state (9 atoms, 432 k-points, 3,456-point k-mesh for the non-self-consistent bands, spin-polarised): 2.9 min on 4 vCPUs (Intel Xeon).", "Together these used 14 vCPU-minutes."]}}